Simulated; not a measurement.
{"formula": "MnPd2Cu2Au", "space_group": "Pmc2_1", "property": "relaxed structure and formation energy", "method": {"name": "r²SCAN", "program": "dft", "known_error": "On magnetic metals in our tests, it missed measured formation enthalpies by 0.08 eV per atom and volumes by 2% on average. Its competing phases and elements may have used any of our builds. Put on one zero, their energies agreed within 0.13 meV per atom in nine of ten, but about one magnetic run in fifty ended in another state."}, "notes": ["A learned potential took the relaxation's first steps, and DFT finished it. No distortion of lower symmetry was looked for, except any that an order of spins or orbitals brings, so the crystal may be unstable against one.", "The values with spin–orbit coupling rest on a further run, with no atom moved and the spins started along c. All the others leave it out.", "The hull is built from a list of measured and predicted phases of these elements, in the same method. Most of those were relaxed by a learned potential and then loosely by DFT, which in a few left the potential's cell as it was.", "In our tests the cohesive energies of 22 transition metals missed by 0.4 eV per atom on average, and a compound carries its elements' errors in proportion.", "The states at the Fermi level are averaged over about 0.1 eV.", "A label such as Pd1 counts that element's sites, in the structure's order.", "Our list of phases has no other structure of this formula, so none was compared.", "r²SCAN can give a metal moments that are too large, or that the real one lacks, and can choose the wrong order."], "structure": {"cell": {"a": 3.768, "b": 8.196, "c": 5.527}, "sites": [["Mn", "2a", 0, 0.0056, 0], ["Pd", "2a", 0, 0.3545, -0.0014], ["Pd", "2b", 0.5, 0.1696, 0.7483], ["Cu", "2a", 0, 0.3372, 0.5074], ["Cu", "2b", 0.5, 0.4961, 0.7493], ["Au", "2b", 0.5, 0.1772, 0.2546]], "relaxed_in": "r²SCAN", "before_relaxation": {"source": "a calculated one from the Alexandria database", "space_group": "Pmc2_1", "cell": {"a": 3.82, "b": 8.259, "c": 5.572}, "sites": [["Mn", "2a", 0, 0.0074, 0], ["Pd", "2a", 0, 0.3516, 0.0003], ["Pd", "2b", 0.5, 0.1692, 0.7491], ["Cu", "2a", 0, 0.3367, 0.5077], ["Cu", "2b", 0.5, 0.4961, 0.7508], ["Au", "2b", 0.5, 0.1749, 0.2557]]}}, "values": {"formation_energy_eV_per_atom": -0.233, "energy_above_hull_meV_per_atom": 51, "cohesive_energy_eV_per_atom": 4.01, "band_gap_eV": 0.0, "states_at_fermi_level_per_eV_per_atom": 0.28, "unenhanced_sommerfeld_coefficient_mJ_per_K2_per_mol_of_atoms": 0.65, "density_g_per_cm3": 11.52, "volume_Å3_per_atom": 14.22, "magnetic_order": "antiferromagnetic", "kind_of_order_is_decided_in_this_method": true, "net_moment_μB_per_formula_unit": 0.0, "formation_energy_with_spin_orbit_eV_per_atom": -0.239, "band_gap_with_spin_orbit_eV": 0.0, "states_at_fermi_level_with_spin_orbit_per_eV_per_atom": 0.28, "dimensions_of_bonding": 3, "is_polar": true, "nearest_neighbours_Å": {"Pd–Cu": 2.53, "Cu–Au": 2.68, "Mn–Pd": 2.7}, "neighbours": {"Mn": "5 Pd (2 at 2.70, 2 at 2.74 and 1 at 2.86 Å), 4 Au (2 at 2.74 and 2 at 2.76 Å), 2 Mn at 2.77 Å and 1 Cu at 2.81 Å [cuboctahedron]", "Pd1": "7 Cu at 2.53 to 2.82 Å, 2 Au at 2.77 Å, 2 Pd at 2.79 Å and 1 Mn at 2.86 Å [cuboctahedron]", "Pd2": "3 Cu at 2.68 Å, 4 Mn (2 at 2.70 and 2 at 2.74 Å), 3 Au (1 at 2.73, 1 at 2.80 and 1 at 2.84 Å) and 2 Pd at 2.79 Å [cuboctahedron]", "Cu1": "5 Pd at 2.53 to 2.82 Å, 4 Cu (2 at 2.65 and 2 at 2.73 Å), 2 Au at 2.69 Å and 1 Mn at 2.81 Å [cuboctahedron]", "Cu2": "5 Pd (2 at 2.61, 2 at 2.64 and 1 at 2.68 Å), 6 Cu (2 at 2.65, 2 at 2.73 and 2 at 2.76 Å) and 1 Au at 2.68 Å [cuboctahedron]", "Au": "3 Cu (1 at 2.68 and 2 at 2.69 Å), 5 Pd at 2.73 to 2.84 Å and 4 Mn (2 at 2.74 and 2 at 2.76 Å) [cuboctahedron]"}, "shortest_distances_of_other_pairs_Å": {"Au–Au": 3.77}, "lowest_mixture_of_other_formulas": [{"formula": "Mn2Pd3Au3", "space_group": "Cmmm", "share_of_atoms": 0.333, "formation_energy_eV_per_atom": -0.396, "structure_is_from": "our own calculations"}, {"formula": "PdCu3", "space_group": "P4/mmm", "share_of_atoms": 0.333, "formation_energy_eV_per_atom": -0.102, "structure_is_from": "the Materials Project"}, {"formula": "Mn3Pd4Au", "space_group": "P4/mmm", "share_of_atoms": 0.222, "formation_energy_eV_per_atom": -0.492, "structure_is_from": "our own calculations"}, {"formula": "PdCu6Au", "space_group": "P4/mmm", "share_of_atoms": 0.111, "formation_energy_eV_per_atom": -0.079, "structure_is_from": "Alexandria"}], "energy_above_that_mixture_meV_per_atom": 51}, "notes_on_the_results": {"notes": ["The formation energy is relative to antiferromagnetic δ-Mn (lower in r²SCAN than its usual form), fcc Pd (ferromagnetic in r²SCAN, unlike the real metal; the moments lower that metal by about 10 meV per Pd atom), fcc Cu and fcc Au.", "Its electrons could fill whole bands, but these overlap the next by at least 1.08 eV."]}, "run_times": {"relaxation_and_ground_state": ["The learned potential PET-OMat, first guess at the structure, which DFT may not use (12 atoms): 7 s on 4 vCPUs (Intel Xeon).", "r²SCAN single point (12 atoms, 48 k-points, spin-polarised): 17 s on 4 vCPUs (Intel Xeon).", "r²SCAN single point, 17 runs (spin-polarised): from 22 s (12 atoms, 280 k-points, light settings) to 1.9 min (24 atoms, 144 k-points, light settings) on 16 vCPUs, summing to 15 min.", "r²SCAN relaxation, 4 runs (spin-polarised): from 33 s (12 atoms, 550 k-points, 4 steps) to 1.8 min (24 atoms, 120 k-points, 5 steps) on 16 vCPUs, summing to 4.1 min.", "r²SCAN single point with band energies (24 atoms, 280 k-points, bands at 150 k-points, spin-polarised): 3.8 min on 16 vCPUs (Intel Xeon).", "r²SCAN single point with density of states (24 atoms, 72 k-points, 576-point k-mesh for the density of states, spin-polarised): 5.1 min on 16 vCPUs (Intel Xeon).", "r²SCAN+SOC single point with density of states (24 atoms, 72 k-points, 576-point k-mesh for the density of states): 3.3 min on 16 vCPUs (AMD EPYC).", "Together these used 8.3 vCPU-hours."]}}